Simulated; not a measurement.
{"property": "binding energies and charge levels of a defect pair", "host": "silicon", "formula": "Si", "space_group": "Fd-3m", "defect": "Bi on a site of Si next to Sb on a site of Si", "symbol": "Bi_Si–Sb_Si", "method": "The defects' values and the gaps are calculated by DFT, and not measured. The main ones are the hybrid HSE06's, with r²SCAN's beside them where those were obtained. The program is the DFT code, a plane-wave PAW code, at 420 eV, with one mean-value k-point in each supercell. In every functional the cell is held at r²SCAN's lattice, and the host's sites and the distances between them are r²SCAN's. At each charge r²SCAN relaxed many starts in the small cell (sites, bonds made or broken, spins and random moves), and the best of those in the main cell. HSE06 then relaxed the best few at the charges that might be stable, with further starts where a carrier might settle on one atom. In the main cell the lowest states' energies add r²SCAN's change from that k-point to a 2×2×2 mesh. Charged cells have Kumagai and Oba's correction (Phys. Rev. B 89, 195205), by our own code, with the static permittivity. Band edges are the perfect crystal's in the same functional, a hybrid's from a coarse mesh plus r²SCAN's change to a fine one, and they aren't shifted to the measured gap. As a check of the size, r²SCAN's lowest structures were relaxed again in the large cell. There is no spin–orbit coupling, dispersion term or vibrational energy. Each run's spin is collinear and fixed. Open shells with no net spin were tried only on dangling bonds in a covalent crystal, or where some moments had turned over by themselves. Holes on separate anions were mostly tried only with parallel spins, so their net spin is undecided.", "known_error": "Against 60 measured levels of pairs, most of them in Si and none a deep one in an oxide, this method's HSE06 missed by 0.09 eV on average and by at most 0.42, so close levels or spins may be in the wrong order, and 14 of the 60 came out metastable or at or beyond a band's edge. Against 18 measured binding energies HSE06 missed by 0.21 eV on average and by at most 0.74, nearly always binding too strongly. Other functionals' values weren't checked against measurements. Levels in wide-gap oxides and nitrides are probably less sure, since they move with the share of exact exchange. The large cell moved about 95% of r²SCAN's levels and bindings by 0.09 eV or less, though it tends to move a layered host's further. Searching 61 defects again, with three times the random moves, found a lower state in HSE06 for 5 of them, by 0.2 to 0.5 eV, and at 7 of 183 stable charges.", "definitions": "The two parts are nearest neighbours of their kinds of site, and an interstitial lies beside its partner or on an atom beside it. A binding energy is the separate parts' energy less the pair's, so it's positive where they attract. At a fixed charge the parts share it in the cheapest way that their counted states allow, which may leave a hole (h⁺) or an electron (e⁻) to the crystal. At a given Fermi level each has its own stable charge, and electrons come and go at that level. A neutral defect is the lowest of its neutral state and its charged ones with their carriers given to the crystal, at the band's edge or self-trapped. Each charge has the lowest sites, shape and spin that were found for it, so a level may join states on unlike sites. Levels are thermodynamic. Stable charges, structures and unlabelled values are HSE06's. A level at or just beyond an edge is of a localised state, and may lie inside the real gap, above all where HSE06's is too narrow. Another functional's values are for the same charges, from its own valence band, and may lie outside its own gap. They're left out where no such state was obtained in it, or its lowest isn't counted. A state isn't counted if a carrier has over 30% of its weight spread on the far half of the atoms, so shallow, hydrogen-like levels are missing, and such a donor or acceptor shows as charged across the gap. Nor is one in which the host breaks down at an extreme charge, by joining its anions with more holes than the parts bring or by further atoms leaving their sites, though most that have a milder charge's shape do count, as do most pairs with v_O at +2. Such states weren't searched in full. A state's energy is its cell's less the perfect cell's, with its electrons exchanged at the valence band's top and no reservoir for its atoms. Its nearest atoms are in Å from its middle. An atom's moment is the spin in its share of the cell, which can be a neighbour's dangling bond's. A small v is a vacancy.", "notes_with_values_in_HSE06_unless_they_name_another_method": [], "band_gap_eV": {"HSE06": 1.14, "r2SCAN": 0.77}, "binding_energies": {"at_fixed_charge": [{"reaction": "Bi_Si(+1) + Sb_Si(+1) → Bi_Si–Sb_Si(+2)", "binding_eV": {"HSE06": -0.5, "r2SCAN": -0.49, "r2SCAN_in_the_large_cell": -0.47}}, {"reaction": "Bi_Si(0) + Sb_Si(+1) → Bi_Si–Sb_Si(+1)", "binding_eV": {"HSE06": -0.19}}, {"reaction": "Bi_Si(0) + Sb_Si(+1) + e⁻ → Bi_Si–Sb_Si(0)", "binding_eV": {"HSE06": 0.09}}], "by_fermi_level_in_HSE06": [{"fermi_level": "the valence band's top", "reaction": "Bi_Si(+1) + Sb_Si(+1) → Bi_Si–Sb_Si(+2)", "binding_eV": {"HSE06": -0.5}}, {"fermi_level": "mid-gap", "reaction": "Bi_Si(+1) + Sb_Si(+1) → Bi_Si–Sb_Si(+2)", "binding_eV": {"HSE06": -0.5}}, {"fermi_level": "the conduction band's bottom", "reaction": "Bi_Si(0) + Sb_Si(+1) + e⁻ → Bi_Si–Sb_Si(0)", "binding_eV": {"HSE06": 0.09}}], "between_neutral_defects_in_HSE06": {"binding_eV": {"HSE06": 0.09}, "with_their_carriers_in_the_crystal": ["Sb_Si(+1)"]}, "further_apart_in_r2SCAN": {"charge": 2, "about": "Some pairings beyond nearest neighbours, on the nearest pair's kinds of site, each relaxed once at its spin, with no search. A negative energy means that it's bound more strongly.", "pairings": [{"sites_apart_Å": 3.85, "energy_above_the_nearest_pair_eV": {"r2SCAN": -0.13}}, {"sites_apart_Å": 4.52, "energy_above_the_nearest_pair_eV": {"r2SCAN": -0.22}}, {"sites_apart_Å": 5.45, "energy_above_the_nearest_pair_eV": {"r2SCAN": -0.24}}]}}, "stable_charges_in_HSE06": [2, 1, 0], "charge_transition_levels": [{"transition": "(+2/+1)", "above_valence_band_eV": {"HSE06": 0.79, "r2SCAN": 0.46, "r2SCAN_in_the_large_cell": 0.47}, "below_conduction_band_in_HSE06_eV": 0.36}, {"transition": "(+1/0)", "above_valence_band_eV": {"HSE06": 0.87, "r2SCAN": 0.68, "r2SCAN_in_the_large_cell": 0.67}, "below_conduction_band_in_HSE06_eV": 0.28}], "parts_alone": {"Bi_Si": {"stable_charges_in_HSE06": [1, 0], "charge_transition_levels": [{"transition": "(+1/0)", "above_valence_band_eV": {"HSE06": 1.1}, "below_conduction_band_in_HSE06_eV": 0.04}]}, "Sb_Si": {"stable_charges_in_HSE06": [1], "charge_transition_levels": []}}, "states": [{"method": "HSE06, with r²SCAN's change to the finer mesh in its energy", "charge": 2, "stable_for_fermi_levels_eV": [0.0, 0.79], "net_spin_μB": 0, "structure": "One Bi lies on a 4-fold site of Si, with 3 Si at 2.61 Å and 1 Sb at 2.81 Å. One Sb lies on a 4-fold site of Si, with 3 Si at 2.55 Å and 1 Bi at 2.81 Å. Those two atoms are 2.81 Å apart.", "energy_eV": {"HSE06": -17615.088}, "of_which_Kumagai_Oba_correction_eV": 0.638, "nearest_atoms": ["Bi -0.81 0.80 0.81", "Sb 0.81 -0.80 -0.81", "Si 2.20 -2.20 0.81", "Si 2.20 0.82 -2.20", "Si -0.81 -2.20 -2.20", "Si -2.22 2.22 -0.87", "Si 0.87 2.22 2.22", "Si -2.23 -0.88 2.23"]}, {"method": "HSE06, with r²SCAN's change to the finer mesh in its energy", "charge": 1, "stable_for_fermi_levels_eV": [0.79, 0.87], "net_spin_μB": 1, "structure": "One Bi lies on a 4-fold site of Si, with 3 Si at 2.63 Å and 1 Sb at 2.85 Å. One Sb lies 0.30 Å from a 4-fold site of Si, with 3 Si at 2.53 to 2.54 Å and 1 Bi at 2.85 Å. Those two atoms are 2.85 Å apart. No atom near it has a moment of 0.1 μB.", "energy_eV": {"HSE06": -17614.3}, "of_which_Kumagai_Oba_correction_eV": 0.228, "nearest_atoms": ["Bi -0.82 0.83 0.82", "Sb 0.82 -0.83 -0.82", "Si 2.16 -2.17 0.85", "Si -0.85 -2.17 -2.16", "Si 2.16 0.84 -2.16", "Si 0.83 2.27 2.28", "Si -2.28 2.27 -0.83", "Si -2.26 -0.83 2.26"]}, {"method": "HSE06, with r²SCAN's change to the finer mesh in its energy", "charge": 0, "stable_for_fermi_levels_eV": [0.87, 1.14], "net_spin_μB": 0, "structure": "One Bi lies on a 4-fold site of Si, with 3 Si at 2.63 to 2.64 Å and 1 Sb at 3.19 Å. One Sb lies between the sites, with 6 Si at 2.51 to 3.14 Å and 1 Bi at 3.19 Å. A 4-fold site of Si is empty, 2.09 Å from the Bi and 1.09 Å from the Sb. Those two atoms are 3.19 Å apart.", "energy_eV": {"HSE06": -17613.434}, "of_which_Kumagai_Oba_correction_eV": 0, "nearest_atoms": ["Bi -1.01 1.03 1.01", "Sb 0.82 -0.84 -0.82", "Si 1.72 -1.72 1.36", "Si -1.36 -1.72 -1.72", "Si 1.71 1.34 -1.71", "Si -2.65 2.65 -0.27", "Si 0.27 2.65 2.65", "Si -2.64 -0.27 2.64", "Si 2.99 -2.99 -0.17", "Si 0.17 -2.99 -2.99", "Si 2.99 -0.17 -2.99"], "next_state_found": {"method": "HSE06, with r²SCAN's change to the finer mesh in its energy", "higher_by_eV": {"HSE06": 0.18}, "net_spin_μB": 0, "structure": "One Bi lies on a 4-fold site of Si, with 3 Si at 2.65 Å and 1 Sb at 2.85 Å. One Sb lies on a 4-fold site of Si, with 3 Si at 2.54 Å and 1 Bi at 2.85 Å. Those two atoms are 2.85 Å apart."}}], "search": {"charges_tried": [-2, -1, 0, 1, 2, 3, 4], "r2SCAN_relaxations_in_the_small_cell": 266, "r2SCAN_relaxations_in_the_main_cell": 17, "HSE06_relaxations": 5}, "host_crystal": {"lattice": "relaxed in r²SCAN", "primitive_cell_Å": ["0.0000 2.7221 -2.7221", "-2.7221 -2.7221 0.0000", "0.0000 2.7221 2.7221"], "atoms_Å": ["Si -2.0415 0.6805 -2.0416", "Si -0.6805 2.0416 2.0416"], "static_permittivity_in_r2SCAN_xx_yy_zz": [11.7, 11.7, 11.7], "supercells": {"small": {"atoms": 64, "nearest_image_Å": 10.9}, "main": {"atoms": 216, "nearest_image_Å": 16.3, "matrix": [[-3, -6, -3], [-3, 0, 3], [-3, 0, -3]], "k_point": [0.23, -0.23, -0.25]}, "large": {"atoms": 512, "nearest_image_Å": 21.8}}}, "run_times": ["search of many r²SCAN relaxations, four at a time, in the small cell, 11 runs (64 atoms): 256 to 1,193 s each on 16 vCPUs (AMD EPYC).", "r²SCAN relaxation, in the main cell, 21 runs: 70 to 521 s each on 8 vCPUs (AMD EPYC, Intel Xeon).", "HSE06 band edges, in the primitive cell (2 atoms): 7 s on 32 vCPUs (AMD EPYC).", "r²SCAN band edges, in the primitive cell, 2 runs (2 atoms): 6 to 14 s each on 32 vCPUs (AMD EPYC).", "HSE06 relaxation, in the main cell, 6 runs: 7 to 21 s each on one H100.", "r²SCAN single point, in the main cell on 2×2×2 k-points, 17 runs: 87 to 280 s each on 16 vCPUs (AMD EPYC).", "r²SCAN single point, in the main cell, 4 runs: 46 to 139 s each on 8 vCPUs (AMD EPYC).", "r²SCAN relaxation, in the large cell: 113 s on 32 vCPUs (AMD EPYC).", "r²SCAN relaxation, in the large cell, 3 runs: 9 to 16 s each on one H100."]}